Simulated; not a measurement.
{"formula": "C14H13AgClN5O4", "space_group": "P2_1/m", "property": "band gap", "method": {"name": "HSE06, without phonons or spin–orbit coupling, but for the values that name the coupling", "program": "dft", "known_error": "In our tests on 80 compounds of Cu or Ag, HSE06 missed the measured gap by 0.35 eV on average, and was usually too narrow."}, "notes": ["Coordinates of k are in the reciprocal axes of the conventional cell."], "structure": {"cell": {"a": 6.054, "b": 15.457, "c": 8.422, "beta": 98.04}, "sites": [["Ag", "2a", 0, 0, 0], ["C", "2e", 0.1281, 0.25, 0.4596], ["C", "2e", 0.8871, 0.25, 0.4407], ["C", "4f", 0.1735, 0.545, 0.3867], ["C", "4f", 0.3579, 0.09, 0.8417], ["C", "4f", 0.364, 0.5301, 0.3031], ["C", "4f", 0.3664, 0.558, 0.8033], ["C", "4f", 0.4532, 0.0517, 0.28], ["C", "4f", 0.4636, 0.6019, 0.2418], ["O", "2e", 0.6951, 0.25, 0.0111], ["O", "2e", 0.968, 0.25, 0.8347], ["O", "4f", 0.0343, 0.1735, 0.0811], ["N", "2e", 0.6946, 0.25, 0.4288], ["N", "4f", 0.0888, 0.0152, 0.4643], ["N", "4f", 0.2739, 0.0114, 0.8647], ["H", "2e", 0.1841, 0.25, 0.342], ["H", "4f", 0.1056, 0.6105, 0.3825], ["H", "4f", 0.192, 0.1921, 0.5249], ["H", "4f", 0.2801, 0.1441, 0.8936], ["H", "4f", 0.2933, 0.6202, 0.8236], ["H", "4f", 0.3826, 0.1095, 0.3247], ["H", "4f", 0.3992, 0.6663, 0.257], ["Cl", "2e", 0.9315, 0.25, 1.0016]], "relaxed_in": "r²SCAN+rVV10", "starting_structure": "a measured one from the Crystallography Open Database"}, "values": {"band_gap_eV": 2.83, "gap_type": "indirect, but nearly direct", "valence_top_at": "zone-boundary point k = (0, 0, 0.5)", "conduction_bottom_at": "zone-boundary point k = (0.5, 0, 0)", "least_direct_gap_eV": 2.85, "least_direct_gap_at": "zone-boundary point k = (0.5, 0, 0)", "band_gap_with_spin_orbit_eV": 2.82}, "ground_state": {"method": "r²SCAN+rVV10", "program": "dft", "energy_above_hull_meV_per_atom": 510, "band_gap_eV": 1.72, "magnetic_order": "none"}, "notes_on_the_results": {"notes": ["The gap with spin–orbit coupling is HSE06's, less the 0.01 eV that the coupling takes from the gap in r²SCAN on this structure.", "The remaining notes are on the crystal's structure and ground state.", "Its volume ends 5% smaller than in the measured structure from which it began. The calculation leaves out thermal and zero-point expansion."]}, "run_times": {"this_property": ["HSE06 single point with band energies (76 atoms, 12 k-points, bands at 9 k-points): 51 s on 32 vCPUs (AMD EPYC).", "r²SCAN single point, 2 runs (76 atoms): 10 s (12 k-points) and 18 s (48 k-points) on 16 vCPUs (AMD EPYC).", "r²SCAN single point with band energies, 2 runs (76 atoms, 12 k-points): 32 s (bands at 56 k-points) and 33 s (bands at 47 k-points) on 16 vCPUs (AMD EPYC).", "r²SCAN+SOC single point with band energies (76 atoms, 12 k-points, with a search for the band edges over many further k-points): 39 s on 16 vCPUs (AMD EPYC).", "Together these used 62 vCPU-minutes.", "Of these, the runs added for a study of the band edges with spin–orbit coupling (methods run: r²SCAN, r²SCAN+SOC) used 35 vCPU-minutes.", "A calculation may also rest on runs that weren't added for it."]}}